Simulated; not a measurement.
{"subject": "A step of wet etching: the Al–N bond of [Al(OH)₃–NH₂]⁻, attacked in water by water, with 3 further water molecules", "context": "The cluster is a free molecule that stands for one site of AlN in an alkali, with no lattice to hold it. A metal starts with at most four neighbours here, fewer than it has in many solids, and so may react far more easily than its film. Its levels include its uptake of water, which is taken to be fast, so they aren't like for like with a nonmetal's. It can take up only the case's own few waters, which it shares with any second metal, so it may still have too few. The etchant is met in rinses and every aqueous bath. Clusters and etchants are crossed systematically, so this needn't be a workable etch, and one step's rate isn't a film's etch rate.", "cluster_smiles": "[OH][Al-:1]([OH])([OH])[NH2:2]", "etchant_smiles": "[OH2:3]", "numbered_atoms": "1 is the centre, 2 leaves it, and 3 or an atom like it attacks. Protons on N, O, S and halogens are free to move, so the names are of the starting forms.", "total_charge": -1, "method": {"search": "A learned potential (OrbMol-v2), with a correction for the solvent that we fitted to DFT, searched at random for the complexes, intermediates and saddles, with protons passing directly or by way of the other molecules. It kept only paths on which the named etchant breaks the named bond, though a water may bind the centre too, and which leave the cluster's other bonds whole. So an attack by another of the molecules, on another bond or on a capping group may be faster. Most of that search ran on a quicker network that we taught to copy the potential, which then refined the lowest. A second search tried more of the waters on each metal, and other ways of sharing them and their protons, at the minima and saddles of the likelier paths, and a third did so again at those that then seemed to decide the barrier. DFT converged those that seemed clearly lower, and ωB97M-V chose among them. B3LYP-D4 binds each of a metal's ligands about 10 kJ/mol more weakly than ωB97M-V. That, and its liking for H₃O⁺, were then allowed for in choosing those forms, the paths and the side wells. All structures are closed shells, so no path by way of radicals, or of the solid's own electrons and holes, was searched.", "structures_and_vibrations": "B3LYP-D4 in PySCF, in a C-PCM continuum of water with SMD's radii (but at least 2 Å for metals), then converged the lowest candidates, followed each saddle downhill to both its ends by relaxations in short steps, and gave the vibrations, by differences of its forces. Its basis is def2-SVP on H to F, and def2-TZVP on heavier atoms without the main groups' f functions, with diffuse functions on N, chalcogens and halogens. Every structure, vibration and energy here is from DFT or beyond. ", "energies": "Final energies are single points by PySCF, in the def2-TZVPD basis with density fitting, in SMD's continuum of water at 25 °C, with SMD18's radii for Br and I and at least 2 Å for each metal. Elements past Kr have def2's scalar-relativistic core potentials, and there is no other relativity, no spin–orbit coupling and no counterpoise correction. The second continuum is C-PCM, with 1.2 times the van der Waals radii (1.32 Å for H, and at least 2.4 Å for metals) and no surface tensions. The values in a vacuum are on the same structures. There most ions with two or more negative charges don't bind their last electrons, which only the basis holds in. CCSD(T) is a composite estimate of its basis limit in a vacuum, with ωB97M-V's solvation energy added: Hartree–Fock in quadruple zeta, MP2's correlation extrapolated from triple and quadruple zeta (both by PySCF), and Psi4's DLPNO-CCSD(T) less its local MP2 in triple zeta, with its normal cut-offs, but for a tight one on pairs and looser ones on triples. The bases are jun-cc-pV(n+d)Z for H, B to F and Al to Cl, cc-pwCVnZ for the d block, and aug-cc-pwCVnZ less its highest diffuse shell for the heavier p block, with core potentials from Cu on. The d block's outer cores and the heavier p block's d shells are correlated, and other cores are frozen. On 14 small reactions of ours, the local approximation was 0.014 eV (0.6% of their mean size) from canonical CCSD(T) on average, and at most 0.04 eV (3%), and bound every complex a little too weakly.", "charges_and_bond_orders": "Charges, Wiberg's bond orders (both in intrinsic atomic orbitals) and frontier levels are ωB97M-V's in SMD. Atoms are numbered by their lines in that point's own structure, and angles are in degrees.", "free_energies": "A free energy adds to each method's energy the zero-point and thermal terms of a rigid rotor and harmonic oscillator, with Grimme's free-rotor entropy for soft modes, at 1 mol/L. Each state is the lowest arrangement that was found for it, with no symmetry number or entropy of conformers, so values are for one bond. Changes of conformer and of hydrogen bonds, the moves of protons away from an intermediate's centre or within the reactants' and products' complexes, and a metal's uptake of water are all taken to be fast.", "barriers_and_rates": "The barrier is the largest rise in free energy along the path, from the separate reactants, their complex, or any intermediate that is reached before that rise's top. B3LYP-D4, with estimated thermal terms, judges which minima off the path are so reached. But where such a minimum seemed deep enough to raise the barrier, and its way in lay within about 30 kJ/mol of that top, ωB97M-V at 25 °C settles it for all methods. Every method's barrier is along the path that is lowest by ωB97M-V, which needn't be its own lowest. Rates are Eyring's, with no tunnelling or recrossing. The continuum is that of pure water at 25 °C at every temperature, which is a rough stand-in for a hot or concentrated bath, and its own entropy is counted in the energy. Bringing molecules together costs a gas's entropy here, so a barrier from the separate reactants probably grows too fast with temperature, by roughly 15 kJ/mol in 100 K, and these rates give no reliable activation energy."}, "known_errors": "These calculations missed their check against measurements, in every method. On 31 measured rates of molecules in water, ωB97M-V's barriers are 13 kJ/mol (17%) off on average, which is over a hundredfold in rate. It orders 49 of 53 clearly different pairs of molecules' rates rightly, but its differences are about as far off as the measured ones are large. Against 19 etch rates of Si, Ge and their compounds, each taken as one site's barrier, it's 27 kJ/mol (30%) off, and orders only 16 of 21 clear pairs rightly, so it doesn't predict selectivities. Its 22 activation energies are 30 kJ/mol (51%) too low on average. No molecule tested an oxidation, fluoride's attack on Si, or any bond of Si or Ge but Si–O, and nothing tested HfO₂, ZrO₂, a low-k film or any III–V compound but AlN. For metals, ωB97M-V's barriers are 15 kJ/mol (29%) too low on average for eight exchanges on dissolved Al and Ga. Against nine etch rates of metals' oxides they are 44 (54%) too low, and order only 8 of 14 clear pairs rightly. In our own tests, three new searches in place of the one, with an earlier and less thorough way of following them up, moved 102 barriers by 4 kJ/mol (6%) on average, 13 of them by over 10, and by at most 26. Converging and vibrating the structures again in a triple-zeta basis on every atom moved 21 smaller cases' barriers by 1.2 kJ/mol (1.4%) on average, and by at most 4. The forces leave out the grid's response. Adding it, on a finer grid, moved 34 structures' free energies by 0.3 kJ/mol on average (0.4% of a typical barrier), and by at most 3.", "separate_reactants": {"about": "The zero of every level is the cluster alone at 1 mol/L, and the etchant together with its waters at 13.8 mol/L, which is pure water's 55.3 shared among such clusters, each in the continuum. Its metal has taken up no more water there, so the other levels include any that it then binds.", "cluster": {"centre": "Al2", "centre's_charge": 1.45, "centre's_neighbours": [{"atoms": "Al2–N1", "group": "NH₂, which leaves", "length_ang": 1.832, "bond_order": 0.68, "charge": -1.14, "hydrogen_bonds_accepted": 0}, {"atoms": "Al2–O3", "group": "OH", "length_ang": 1.779, "bond_order": 0.58, "charge": -1.02, "hydrogen_bonds_accepted": 0, "angle_from_the_leaving_atom": 110}, {"atoms": "Al2–O4", "group": "OH", "length_ang": 1.782, "bond_order": 0.59, "charge": -1.02, "hydrogen_bonds_accepted": 0, "angle_from_the_leaving_atom": 108}, {"atoms": "Al2–O5", "group": "OH", "length_ang": 1.781, "bond_order": 0.58, "charge": -1.02, "hydrogen_bonds_accepted": 0, "angle_from_the_leaving_atom": 118}], "highest_filled_eV": -8.78, "lowest_empty_eV": 0.698}, "etchant_with_its_waters": {"molecules": "4 H₂O", "highest_filled_eV": -11.552}}, "mechanism": "hydrolysis, in which the metal's uptake of water isn't counted as a step of its own", "lowest_path_found": [{"point": "the reactants' complex", "molecules": "AlH₇NO₄⁻ + 3 H₂O", "free_energy_at_25_C_kJ_per_mol": {"ωB97M-V": -51.0, "PBE0-D3(BJ)": -50.2, "r²SCAN-D4": -62.3, "LC-ωPBE-D3(BJ)": -51.3, "CCSD(T)": -45.6, "ωB97M-V in C-PCM": -48.2}, "energy_without_thermal_terms_by_ωB97M-V_kJ_per_mol": -117.5, "centre": "Al2", "centre's_charge": 1.43, "centre's_neighbours": [{"atoms": "Al2–N5", "group": "NH₃, which leaves", "length_ang": 2.101, "bond_order": 0.31, "charge": -0.79, "hydrogen_bonds_accepted": 0}, {"atoms": "Al2–O1", "group": "OH", "length_ang": 1.825, "bond_order": 0.52, "charge": -0.94, "hydrogen_bonds_accepted": 1, "angle_from_the_leaving_atom": 85}, {"atoms": "Al2–O3", "group": "OH", "length_ang": 1.819, "bond_order": 0.52, "charge": -0.96, "hydrogen_bonds_accepted": 1, "angle_from_the_leaving_atom": 85}, {"atoms": "Al2–O4", "group": "OH", "length_ang": 1.802, "bond_order": 0.59, "charge": -1.0, "hydrogen_bonds_accepted": 0, "angle_from_the_leaving_atom": 86}, {"atoms": "Al2–O9", "group": "OH", "length_ang": 1.871, "bond_order": 0.49, "charge": -0.96, "hydrogen_bonds_accepted": 1, "angle_from_the_leaving_atom": 175}]}, {"point": "saddle 1", "what": "Between the two ends of its descents, Al2–N5 breaks.", "unstable_mode_per_cm": "95i", "that_mode_mostly_changes": ["Al2–N5"], "free_energy_at_25_C_kJ_per_mol": {"ωB97M-V": -45.1, "PBE0-D3(BJ)": -44.9, "r²SCAN-D4": -52.9, "LC-ωPBE-D3(BJ)": -43.4, "CCSD(T)": -42.2, "ωB97M-V in C-PCM": -49.8}, "energy_without_thermal_terms_by_ωB97M-V_kJ_per_mol": -100.8, "centre": "Al2", "centre's_charge": 1.46, "centre's_neighbours": [{"atoms": "Al2–N5", "group": "NH₃, which leaves", "length_ang": 2.785, "bond_order": 0.15, "charge": -0.83, "hydrogen_bonds_accepted": 0}, {"atoms": "Al2–O1", "group": "OH", "length_ang": 1.772, "bond_order": 0.61, "charge": -1.0, "hydrogen_bonds_accepted": 0, "angle_from_the_leaving_atom": 80}, {"atoms": "Al2–O3", "group": "OH", "length_ang": 1.801, "bond_order": 0.54, "charge": -0.94, "hydrogen_bonds_accepted": 1, "angle_from_the_leaving_atom": 177}, {"atoms": "Al2–O4", "group": "OH", "length_ang": 1.782, "bond_order": 0.56, "charge": -0.95, "hydrogen_bonds_accepted": 1, "angle_from_the_leaving_atom": 80}, {"atoms": "Al2–O6", "group": "OH", "length_ang": 1.785, "bond_order": 0.56, "charge": -0.96, "hydrogen_bonds_accepted": 1, "angle_from_the_leaving_atom": 80}]}, {"point": "the products' complex", "molecules": "AlH₄O₄⁻ + NH₃ + 3 H₂O", "free_energy_at_25_C_kJ_per_mol": {"ωB97M-V": -64.8, "PBE0-D3(BJ)": -69.7, "r²SCAN-D4": -75.4, "LC-ωPBE-D3(BJ)": -64.1, "CCSD(T)": -61.4, "ωB97M-V in C-PCM": -71.6}, "energy_without_thermal_terms_by_ωB97M-V_kJ_per_mol": -116.2, "centre": "Al2", "centre's_charge": 1.52, "centre's_neighbours": [{"atoms": "Al2–N5", "group": "NH₃, which leaves", "length_ang": 4.698, "bond_order": 0, "charge": -0.84, "hydrogen_bonds_accepted": 1}, {"atoms": "Al2–O1", "group": "OH", "length_ang": 1.764, "bond_order": 0.62, "charge": -1.0, "hydrogen_bonds_accepted": 0}, {"atoms": "Al2–O3", "group": "OH", "length_ang": 1.771, "bond_order": 0.57, "charge": -0.96, "hydrogen_bonds_accepted": 1}, {"atoms": "Al2–O4", "group": "OH", "length_ang": 1.772, "bond_order": 0.57, "charge": -0.96, "hydrogen_bonds_accepted": 1}, {"atoms": "Al2–O6", "group": "OH", "length_ang": 1.773, "bond_order": 0.57, "charge": -0.96, "hydrogen_bonds_accepted": 1}]}], "barrier": {"at_25_C_kJ_per_mol": {"ωB97M-V": 5.9, "PBE0-D3(BJ)": 5.4, "r²SCAN-D4": 9.4, "LC-ωPBE-D3(BJ)": 8.0, "CCSD(T)": 3.5, "ωB97M-V in C-PCM": 0.0}, "range_over_the_methods_kJ_per_mol": 9.4, "by_ωB97M-V_it_runs": "from the reactants' complex to saddle 1", "its_parts_by_ωB97M-V_kJ_per_mol": {"energy_in_a_vacuum": 43.0, "the_continuum": -26.2, "zero_point_energy": -7.4, "thermal_enthalpy": 2.0, "minus_T_times_entropy": -5.5}, "the_same_rise_by_the_structures'_B3LYP-D4_kJ_per_mol": 3.3}, "rates": [{"celsius": 25, "barrier_by_ωB97M-V_kJ_per_mol": 5.9, "log10_of_the_rate_per_second_in_pure_water": {"ωB97M-V": 11.8, "PBE0-D3(BJ)": 11.9, "r²SCAN-D4": 11.2, "LC-ωPBE-D3(BJ)": 11.4, "CCSD(T)": 12.2, "ωB97M-V in C-PCM": 12.8}}, {"celsius": 80, "barrier_by_ωB97M-V_kJ_per_mol": 5.0, "log10_of_the_rate_per_second_in_pure_water": {"ωB97M-V": 12.1, "PBE0-D3(BJ)": 12.2, "r²SCAN-D4": 11.6, "LC-ωPBE-D3(BJ)": 11.8, "CCSD(T)": 12.5, "ωB97M-V in C-PCM": 12.9}}, {"celsius": 160, "barrier_by_ωB97M-V_kJ_per_mol": 3.7, "log10_of_the_rate_per_second_in_pure_water": {"ωB97M-V": 12.5, "PBE0-D3(BJ)": 12.6, "r²SCAN-D4": 12.1, "LC-ωPBE-D3(BJ)": 12.3, "CCSD(T)": 12.8, "ωB97M-V in C-PCM": 13.0}}], "net_reaction": {"about": "That bond's reaction with the neutral reagent, between separate molecules in the continuum with no explicit water, each at 1 mol/L but for water, which is pure. Against eight measured equilibria, ωB97M-V's net reactions are 28 kJ/mol (109%) too favourable for the four in which HF replaces a borate's OH, and 6 (47%) off on average for the rest.", "smiles": "O + [NH2][Al-]([OH])([OH])[OH] >> N + [OH][Al-]([OH])([OH])[OH]", "free_energy_at_25_C_kJ_per_mol": {"ωB97M-V": -74.6, "PBE0-D3(BJ)": -73.1, "r²SCAN-D4": -76.9, "LC-ωPBE-D3(BJ)": -74.1, "CCSD(T)": -74.1, "ωB97M-V in C-PCM": -75.5}, "energy_without_thermal_terms_by_ωB97M-V_kJ_per_mol": -66.5}, "starts_in_the_search": 12047, "series": ["[M(OH)₃–NH₂]⁻, in which what changes is the element M", "[Al(OH)₃–NH₂]⁻ with each etchant"], "structures_ang": {"the separate cluster": ["N -0.769 0.861 0.921", "Al 0.223 -0.254 -0.141", "O -0.283 -1.943 0.098", "O 0.084 0.302 -1.828", "O 1.969 -0.392 0.179", "H -0.775 1.870 0.774", "H -0.891 0.688 1.918", "H -1.234 -2.110 0.071", "H -0.803 0.553 -2.120", "H 2.479 0.426 0.128"], "the reactants' complex": ["O 0.660 0.508 1.210", "Al -0.251 1.152 -0.234", "O -0.815 0.044 -1.563", "O -0.184 2.930 -0.520", "N 1.612 1.056 -1.201", "O -2.249 -1.549 1.179", "O 2.040 -1.713 0.806", "O -0.220 -2.466 -0.696", "O -1.930 1.089 0.589", "H 0.075 0.330 1.958", "H -1.776 -0.062 -1.558", "H -0.976 3.394 -0.218", "H 1.570 1.427 -2.153", "H 2.333 1.592 -0.711", "H -1.576 -1.960 0.598", "H -2.159 -0.574 0.993", "H 1.547 -0.860 1.013", "H 0.601 -2.331 -0.172", "H -0.396 -1.568 -1.086", "H 1.964 0.099 -1.276", "H 2.131 -2.168 1.656", "H -2.003 1.630 1.387"], "saddle 1": ["O 2.652 -0.011 -0.894", "Al 0.999 0.132 -0.270", "O 1.275 0.162 1.510", "O -0.038 -1.316 -0.325", "N 0.483 -0.015 -3.003", "O 0.185 1.698 -0.530", "O -2.134 -1.111 1.389", "O -0.325 -0.629 3.470", "O -2.263 1.643 0.721", "H 2.734 -0.004 -1.856", "H 1.861 0.859 1.830", "H -0.310 -1.593 -1.209", "H 0.813 -0.891 -3.414", "H 0.929 0.733 -3.540", "H 0.020 1.921 -1.455", "H -2.316 0.698 0.985", "H -0.516 0.041 -3.219", "H -1.414 -1.240 0.716", "H -1.626 -1.010 2.225", "H 0.315 -0.344 2.751", "H -1.386 1.704 0.265", "H 0.063 -1.429 3.852"], "the products' complex": ["O -0.680 1.193 -3.457", "Al -0.219 0.526 -1.889", "O 0.282 -1.151 -2.157", "O -1.542 0.524 -0.710", "N -0.239 0.672 2.807", "O 1.134 1.395 -1.143", "O -1.624 -1.638 0.961", "O 1.076 -2.220 0.241", "O 1.983 0.240 1.200", "H -1.060 2.082 -3.467", "H -0.320 -1.725 -2.650", "H -1.787 1.366 -0.305", "H -0.157 0.565 3.820", "H -0.876 -0.058 2.474", "H 1.861 1.658 -1.724", "H 1.222 0.436 1.819", "H -0.703 1.569 2.643", "H -1.657 -0.840 0.375", "H -0.706 -1.961 0.828", "H 1.470 -1.410 0.644", "H 1.730 0.690 0.355", "H 0.814 -1.913 -0.664"]}, "run_times": ["search by a learned potential (OrbMol-v2) plus a model of solvation, 5 runs (12 to 22 atoms): 147 to 1,221 s each on 16 vCPUs (AMD EPYC, Intel Xeon).", "convergence of saddles, with the descents to their ends, by B3LYP-D4 in C-PCM water, in PySCF (22 atoms): 416 s on 8 vCPUs (AMD EPYC).", "relaxation of the lowest candidates by B3LYP-D4 in C-PCM water, in PySCF, 2 runs (22 atoms): 204 to 228 s each on 8 vCPUs (AMD EPYC, Intel Xeon).", "vibrations by B3LYP-D4 in C-PCM water, in PySCF, 3 runs (22 atoms): 333 to 462 s each on 16 vCPUs (AMD EPYC).", "def2-TZVPD single points in PySCF, in four functionals in SMD water, and in ωB97M-V also in C-PCM and a vacuum, 8 runs (3 to 22 atoms): 14 to 482 s each on 4 vCPUs (AMD EPYC, Intel Xeon).", "search by a learned potential (OrbMol-v2) plus a model of solvation, 4 runs (3 to 10 atoms): 10 to 176 s each on 4 vCPUs (AMD EPYC).", "relaxation of the lowest candidates by B3LYP-D4 in C-PCM water, in PySCF, 5 runs (3 to 12 atoms): 17 to 140 s each on 4 vCPUs (AMD EPYC, Intel Xeon).", "vibrations by B3LYP-D4 in C-PCM water, in PySCF, 5 runs (3 to 12 atoms): 7 to 235 s each on 4 vCPUs (AMD EPYC, Intel Xeon)."]}